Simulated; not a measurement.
{"material": "amorphous Al₅₁Ti₄₉ oxide", "family": "amorphous high-κ oxides", "design": {"base": "Al", "second": "Ti", "second_percent": 49, "third": null, "third_percent": 0, "fourth": null, "fourth_percent": 0, "nitrogen": 0}, "nominal_atomic_percent": {"Al": 18.58, "O": 63.57, "Ti": 17.85}, "method": "One cell of this glass, which learned potentials quenched from the melt and DFT then relaxed. One cell's values scatter about the glass's. Springs kept the hot anions from pairing. So fast a quench leaves more disorder than a real glass has, and the composition may really crystallise or unmix. VASP then calculated the cells in r²SCAN+rVV10 at one k-point, without spin. A cell counts as relaxed if no force is over 0.15 eV/Å. A learned potential proposes how the ions follow a strain or a field, and directions in which it slides are pinned. That can leave one cell's modulus a fifth too high. The moduli are Voigt's averages, an upper bound. Neighbours are counted within 1.32 times the cation's usual distance to its three nearest anions, and their means are over the cations. The mean bond length averages each kind of bond's median. The formation energy is from the elements' crystals and molecules, whose runs had their own cutoff and k-meshes, with no correction. The electrons' responses are plain r²SCAN's. The spectrum is of independent electrons on a finer mesh, with the empty bands raised by HSE06's shift. Tauc's line is fitted where α is 30,000 to 200,000 per cm, and no gap is given where it ends well below the cells' lowest transitions. The index is at 633 nm, from ε∞ in a finite field, with that spectrum's dispersion.", "check_against_measurements": {"summary": "Against measurements on dense films and bulk glasses of oxides and oxynitrides, this method's mean error, and its root-mean-square error in a change, were: density 1% low and 5% (45 cases); Young's modulus 18% low and 21% (29 cases); index 1% high and 3% (34 cases); dielectric constant κ 3% low and 37% (76 cases); Tauc gap 13% low and 23% (31 cases, and 1 with no value). Over amorphous materials of all sorts, they were 1% high and 2% for 50 bond lengths, and 1% high and 13% for 53 coordination numbers. No formation energy or thermal conductivity was compared.", "properties": {"density": {"bar": "met", "least_change_taken_as_resolved": "12%"}, "Young's modulus": {"bar": "missed, with an error in a change of 21% (23% among films), against a bar of 11% and 64% for predicting no change", "least_change_taken_as_resolved": "26%"}, "refractive index": {"bar": "missed, with an error in a change of 4.1% among films, against a bar of 3.5% and 19% for predicting no change", "least_change_taken_as_resolved": "7%"}, "dielectric constant κ": {"bar": "missed, with an error in a change of 37% (45% among films), against a bar of 15% and 90% for predicting no change", "least_change_taken_as_resolved": "57%"}, "Tauc gap": {"bar": "missed, with an error in a change of 23%, against a bar of 9% and 39% for predicting no change", "least_change_taken_as_resolved": "26%"}, "mean bond length": {"bar": "missed, with an error in a change of 2.7% among films, against a bar of 2% and 22% for predicting no change", "least_change_taken_as_resolved": "4%"}, "mean coordination number": {"bar": "missed, with an error in a change of 13% (15% among films), against a bar of 10% and 69% for predicting no change", "least_change_taken_as_resolved": "17%"}}}, "atoms_in_the_cell": {"Al": 18, "O": 61, "Ti": 17}, "density_g_per_cm3": 3.463, "youngs_modulus_gpa": 134.778, "mean_coordination": 4.971, "mean_bond_length_angstrom": 1.872, "formation_energy_ev_per_atom": -3.252, "bulk_modulus_gpa": 110.234, "shear_modulus_gpa": 51.989, "failures": [], "structure_from_the_learned_potential": {"cubic_cell_side_angstrom": 10.311, "positions_angstrom": {"Al": [[3.924, 7.497, 3.473], [9.169, 10.213, 4.463], [7.775, 5.509, 2.524], [4.316, 3.601, 10.192], [2.829, 6.479, 0.349], [2.669, 4.97, 3.143], [9.68, 2.636, 6.234], [10.21, 5.345, 4.63], [2.785, 9.052, 8.371], [6.236, 9.844, 2.989], [0.386, 6.743, 2.251], [10.211, 10.038, 7.45], [9.393, 3.861, 8.838], [7.076, 5.062, 9.491], [2.321, 1.558, 6.672], [9.034, 2.82, 3.448], [5.977, 7.946, 7.742], [9.924, 0.562, 1.451]], "O": [[7.149, 5.926, 0.895], [5.066, 3.392, 3.957], [1.843, 5.813, 1.732], [5.539, 3.977, 8.839], [7.561, 7.624, 6.731], [6.377, 0.774, 1.672], [1.094, 9.674, 1.018], [8.663, 1.684, 2.03], [5.162, 0.638, 4.045], [0.734, 7.922, 3.498], [9.758, 8.262, 8.31], [8.471, 0.146, 7.64], [4.228, 5.773, 3.354], [10.011, 9.342, 5.778], [9.999, 7.284, 0.762], [4.466, 6.918, 0.763], [5.649, 1.72, 6.868], [0.543, 4.169, 9.882], [6.648, 8.687, 1.526], [7.648, 3.77, 2.704], [8.969, 9.878, 0.289], [5.353, 8.433, 3.757], [5.814, 9.333, 6.415], [10.302, 0.063, 3.115], [8.588, 5.433, 8.445], [0.316, 3.765, 7.457], [0.585, 1.338, 6.689], [10.047, 6.586, 5.885], [8.875, 1.587, 4.864], [8.458, 2.763, 7.623], [6.257, 6.528, 8.893], [2.164, 9.738, 4.656], [8.063, 3.658, 10.13], [1.559, 5.179, 4.387], [3.123, 4.886, 9.904], [9.416, 3.86, 4.96], [3.587, 9.928, 9.756], [7.639, 9.351, 4.098], [2.981, 0.749, 2.216], [4.172, 7.862, 7.934], [2.172, 5.717, 7.572], [2.964, 8.293, 2.296], [5.53, 3.353, 1.091], [6.402, 8.918, 9.282], [1.915, 8.153, 6.996], [9.409, 5.888, 3.078], [5.365, 6.85, 5.898], [6.404, 4.178, 6.152], [3.322, 0.138, 7.069], [0.166, 3.438, 2.475], [3.042, 2.384, 10.258], [0.706, 1.698, 0.605], [4.049, 4.843, 6.078], [2.849, 3.37, 2.448], [2.988, 7.354, 4.968], [2.003, 7.688, 9.679], [6.912, 6.182, 3.965], [1.186, 10.036, 8.731], [6.94, 1.402, 9.653], [3.029, 2.931, 7.604], [3.149, 1.883, 5.116]], "Ti": [[6.654, 7.787, 4.961], [1.236, 8.287, 5.299], [7.158, 2.599, 1.178], [4.773, 0.346, 5.906], [1.878, 4.215, 8.387], [1.84, 9.589, 2.866], [2.504, 0.658, 0.317], [9.073, 6.884, 7.365], [7.161, 10.035, 0.231], [1.284, 3.333, 1.148], [3.881, 2.06, 3.497], [6.058, 7.39, 0.304], [5.014, 3.59, 7.098], [7.308, 1.396, 7.88], [0.354, 8.51, 9.995], [3.404, 6.742, 6.634], [5.464, 4.976, 4.737]]}}, "structure_relaxed_by_dft": {"cubic_cell_side_angstrom": 10.295, "positions_angstrom": {"Al": [[3.927, 7.493, 3.466], [9.159, 10.195, 4.462], [7.767, 5.493, 2.527], [4.304, 3.59, 10.171], [2.836, 6.473, 0.335], [2.674, 4.966, 3.135], [9.652, 2.627, 6.237], [10.208, 5.318, 4.625], [2.785, 9.039, 8.351], [6.221, 9.824, 2.984], [0.379, 6.731, 2.231], [10.201, 10.019, 7.437], [9.385, 3.856, 8.844], [7.071, 5.046, 9.48], [2.317, 1.565, 6.63], [8.995, 2.801, 3.462], [5.966, 7.914, 7.729], [9.896, 0.559, 1.45]], "O": [[7.142, 5.904, 0.899], [5.051, 3.389, 3.973], [1.854, 5.823, 1.73], [5.542, 3.95, 8.831], [7.563, 7.6, 6.732], [6.332, 0.76, 1.659], [1.086, 9.66, 1.026], [8.624, 1.667, 2.035], [5.15, 0.639, 4.038], [0.734, 7.912, 3.469], [9.753, 8.255, 8.292], [8.468, 0.146, 7.642], [4.23, 5.771, 3.354], [9.991, 9.319, 5.77], [9.965, 7.257, 0.744], [4.465, 6.919, 0.783], [5.64, 1.726, 6.846], [0.552, 4.175, 9.883], [6.655, 8.665, 1.536], [7.62, 3.758, 2.717], [8.967, 9.849, 0.281], [5.351, 8.425, 3.776], [5.825, 9.322, 6.422], [10.283, 0.076, 3.115], [8.585, 5.43, 8.441], [0.314, 3.754, 7.458], [0.579, 1.332, 6.677], [10.045, 6.578, 5.857], [8.838, 1.576, 4.875], [8.435, 2.76, 7.627], [6.235, 6.501, 8.884], [2.134, 9.735, 4.659], [8.057, 3.649, 10.129], [1.573, 5.135, 4.394], [3.149, 4.898, 9.863], [9.392, 3.851, 4.965], [3.593, 9.933, 9.729], [7.63, 9.338, 4.092], [2.949, 0.776, 2.197], [4.162, 7.853, 7.927], [2.155, 5.711, 7.552], [2.987, 8.319, 2.299], [5.498, 3.34, 1.101], [6.409, 8.885, 9.269], [1.908, 8.152, 6.982], [9.407, 5.862, 3.075], [5.362, 6.859, 5.908], [6.422, 4.202, 6.16], [3.318, 0.142, 7.038], [0.15, 3.406, 2.491], [3.003, 2.398, 10.217], [0.666, 1.696, 0.577], [4.051, 4.846, 6.066], [2.848, 3.377, 2.422], [2.98, 7.345, 4.954], [2.004, 7.692, 9.67], [6.914, 6.186, 3.96], [1.193, 10.034, 8.733], [6.943, 1.393, 9.651], [3.027, 2.935, 7.564], [3.113, 1.895, 5.066]], "Ti": [[6.671, 7.784, 4.966], [1.225, 8.255, 5.281], [7.132, 2.583, 1.183], [4.78, 0.34, 5.891], [1.885, 4.203, 8.373], [1.846, 9.595, 2.863], [2.472, 0.66, 0.273], [9.082, 6.866, 7.35], [7.158, 10.003, 0.232], [1.262, 3.313, 1.159], [3.87, 2.057, 3.461], [6.061, 7.364, 0.312], [5.022, 3.594, 7.078], [7.29, 1.388, 7.871], [0.34, 8.5, 9.982], [3.402, 6.73, 6.62], [5.466, 4.974, 4.727]]}}, "run_times": ["melt and quench on the learned potential PET-MAD-S 1.6, 2 runs (99 atoms): 3,748 to 7,170 s each on 4 vCPUs (AMD EPYC, Intel Xeon).", "r²SCAN+rVV10 relaxation in VASP, 6 runs (96 to 99 atoms): 324 to 1,462 s each on 16 vCPUs (AMD EPYC, Intel Xeon).", "r²SCAN response to a field in VASP, 4 runs (96 to 99 atoms): 563 to 1,235 s each on 16 vCPUs (AMD EPYC, Intel Xeon).", "r²SCAN+rVV10 force constants in VASP, 4 runs (96 to 99 atoms): 636 to 862 s each on 16 vCPUs (AMD EPYC).", "r²SCAN+rVV10 elastic constants in VASP, 6 runs (96 to 99 atoms): 848 to 2,016 s each on 16 vCPUs (AMD EPYC, Intel Xeon).", "HSE06 levels in VASP, 4 runs (96 to 99 atoms): 120 to 248 s each on 16 vCPUs (AMD EPYC, Intel Xeon).", "r²SCAN optical spectrum in VASP, 4 runs (96 to 99 atoms): 389 to 442 s each on 16 vCPUs (AMD EPYC, Intel Xeon).", "melt and quench on the learned potential PET-MAD-S 1.6 (with VASP's single points, to correct its pressure), 4 runs (96 atoms): 6,416 to 6,607 s each on 4 vCPUs (AMD EPYC)."]}